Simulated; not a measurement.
{"formula": "Sc6Zn2Al", "space_group": "Immm", "property": "plasma frequency and Fermi velocity", "method": {"name": "r²SCAN", "program": "The DFT code and BoltzTraP2 26.3.1", "known_error": "In our tests on 28 metals, its plasma frequencies missed the measured ones by 13% in the median and were mostly too high, most of all in the magnets Fe and FeSn, at 1.7 and 2.6 times the measured."}, "notes": ["BoltzTraP2 interpolated the bands from 1728 irreducible k-points. The sums over the Fermi surface are at 300 K, without spin–orbit coupling. The plasma frequency is Drude's, unscreened. All electrons are taken to have one mean free path λ, which isn't calculated. Correlations that make electrons heavier are left out."], "values": {"plasma_frequency_eV": 1.58, "rms_fermi_velocity_1e5_m_per_s": 1.47, "resistivity_times_mean_free_path_1e-16_ohm_m2": 33.1, "lowest_plasma_frequency_eV": 1.36, "highest_plasma_frequency_eV": 1.74, "resistivity_times_mean_free_path_along_best_axis_1e-16_ohm_m2": 27.9, "resistivity_times_mean_free_path_along_worst_axis_1e-16_ohm_m2": 43.2}, "structure": {"cell": {"a": 8.959, "b": 9.167, "c": 9.369}, "sites": [["Sc", "8l", 0, 0.2188, 0.1814], ["Sc", "8m", 0.2989, 0, 0.2438], ["Sc", "8n", 0.3183, 0.2711, 0], ["Zn", "4e", 0.1404, 0, 0], ["Zn", "4i", 0, 0, 0.3709], ["Al", "2b", 0, 0.5, 0.5], ["Al", "2d", 0.5, 0, 0.5]], "relaxed_in": "r²SCAN", "starting_structure": "a calculated one from the Alexandria database"}, "ground_state": {"method": "r²SCAN", "program": "dft", "energy_above_hull_meV_per_atom": 58, "magnetic_order": "none"}, "notes_on_the_results": {"notes": ["The plasma frequency is 1.74 eV along c, 1.60 along a and 1.36 along b, with a root mean square of 1.58. On their own k-mesh, these sums have 0.94 states per eV and atom at the Fermi level.", "The resistivity times λ is 27.9 × 10⁻¹⁶ Ω m² along c, 31.7 along a and 43.2 along b, with a harmonic mean of 33.1."]}, "run_times": {"this_property": ["r²SCAN single point with band energies, 10 runs (18 atoms, 108 k-points): from 13 s (bands at 38 k-points) to 2.7 min (bands at 320 k-points) on 16 vCPUs, summing to 8.0 min.", "BoltzTraP2, band interpolation and Boltzmann transport, 5 runs (18 atoms, 12 bands): from 5 s (38 irreducible k-points) to 26 s (1,728 irreducible k-points) on 4 vCPUs (AMD EPYC), summing to 50 s.", "Together these used 2.2 vCPU-hours."]}}